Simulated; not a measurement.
{"formula": "Na2Ti3O7", "space_group": "P2_1/m", "property": "the electronic and static permittivities, Born charges and optical vibrations at Γ", "method": {"name": "the dielectric response, starting from the crystal as relaxed in r²SCAN0", "program": "our DFT code", "run_in": "r²SCAN0", "as_run": ["Our DFT code calculated the response to a field and the vibrations at Γ by perturbation theory in r²SCAN0, for the relaxed crystal. The force constants come from a coarser k-mesh than usual, and are corrected by the change that r²SCAN shows between the two."], "by_quantity": ["birefringence: r²SCAN0, of the electrons alone, at long wavelengths; in size", "refractive index: r²SCAN0, of the electrons alone, at long wavelengths"], "in_general": "Perturbation theory gives the electronic permittivity and, except in most magnets, the Born charges. Where it can't take the ground state's functional, another stands in. Harmonic vibrations give the ions' part. Against measurements, r²SCAN's electronic permittivity was typically 5% off (HSE06's 2%), at worst 31% high or 66% low, and the top frequency 3%. Across 120 crystals, r²SCAN's static permittivity was typically 4% off below 20, and 21% above. Our DFT code gives the electrons' response and force constants. A repeat uses VASP. Our own scripts take slopes where runs give only forces or Berry phases, impose symmetry and sum rules, find the modes, and apply Gonze and Lee's formulas."}, "notes": ["Our DFT code calculated the response to a field and the vibrations at Γ by perturbation theory in r²SCAN0, for the relaxed crystal. The force constants come from a coarser k-mesh than usual, and are corrected by the change that r²SCAN shows between the two."], "structure": {"cell": {"a": 8.512, "b": 3.761, "c": 9.076, "beta": 101.71}, "sites": [["Na", "2e", -0.0017, 0.25, 0.158], ["Na", "2e", 0.1795, 0.25, 0.586], ["Ti", "2e", 0.5314, 0.25, 0.2805], ["Ti", "2e", 0.6468, 0.25, 0.9847], ["Ti", "2e", 0.7492, 0.25, 0.676], ["O", "2e", 0.3048, 0.25, 0.3174], ["O", "2e", 0.4159, 0.25, 0.0441], ["O", "2e", 0.5158, 0.25, 0.7535], ["O", "2e", 0.65, 0.25, 0.462], ["O", "2e", 0.7179, 0.25, 0.1869], ["O", "2e", 0.8241, 0.25, 0.9084], ["O", "2e", 0.9431, 0.25, 0.6536]], "relaxed_in": "r²SCAN0", "starting_structure": "a measured one from the Crystallography Open Database"}, "values": {"electronic_permittivity": 3.66, "static_permittivity": 23.4, "refractive_index": 1.914, "birefringence": 0.203, "lowest_optical_vibration_at_Γ_in_cm⁻¹": 70, "highest_vibration_at_Γ_without_the_longitudinal_shift_in_cm⁻¹": 957, "highest_vibration_at_Γ_with_the_longitudinal_shift_in_cm⁻¹": 1005}, "notes_on_the_results": {"notes": ["Electronic permittivity ε∞, with the ions held: 3.74 along b, and from 3.24 to 4.01 in the plane of a and c, with a mean of 3.66. Well below the gap and above the vibrations, the mean gives a refractive index of 1.914, and the birefringence is 0.203.", "Born charges in e, as means over directions, with their range over an element's sites: Na +1.17 to +1.20, Ti +4.54 to +4.93, O −2.62 to −2.00.", "Static permittivity, with the ions free and the cell held: 19.3 along b, and from 8.77 to 42.1 in the plane of a and c, with a mean of 23.4. Of the 19.7 that the ions add to the mean, 5.67 comes from the vibration at 70 cm⁻¹ (kinetic energy 87% Na), 2.37 from that at 240 cm⁻¹ (37% Ti, 37% O and 26% Na) and 1.90 from that at 455 cm⁻¹ (87% O and 13% Ti). The polar vibrations' mean frequency, weighted by what each adds and taken over inverse squares, is 117 cm⁻¹.", "Optical vibrations at Γ, without the longitudinal shift, run from 70 to 957 cm⁻¹, and number 69. The lowest one's kinetic energy is 87% Na, and the highest one's 82% O and 18% Ti. With the field that a long polar wave brings, the highest frequency in any direction is 1005 cm⁻¹."]}, "run_times": {"this_calculation": ["Our DFT code, r²SCAN0 DFPT Γ-point phonons with their ground state (24 atoms, 18 k-points): 46 min on 16 vCPUs (AMD EPYC).", "Our DFT code, r²SCAN DFPT Γ-point phonons with their ground state, 2 runs (24 atoms): 4.8 min (18 k-points) and 8.1 min (36 k-points) on 16 vCPUs (AMD EPYC).", "Our DFT code, r²SCAN0 single point (24 atoms, 12 k-points): 70 s on 16 vCPUs (Intel Xeon).", "Our DFT code, r²SCAN0 DFPT permittivity and Born charges with their ground state (24 atoms, 12 k-points): 5.7 min on 16 vCPUs (AMD EPYC).", "Together these used 17 vCPU-hours."]}}